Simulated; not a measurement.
{"material": "amorphous Hf₄₂Nb₁₈Ta₁₀Te₃₀ oxide", "family": "optical oxide films and glasses", "design": {"base": "Hf", "second": "Nb", "second_percent": 18, "third": "Te", "third_percent": 30, "fourth": "Ta", "fourth_percent": 10}, "nominal_atomic_percent": {"Hf": 13.38, "Nb": 5.73, "O": 68.15, "Ta": 3.18, "Te": 9.55}, "method": "One cell of this glass, which learned potentials quenched from the melt and DFT then relaxed. One cell's values scatter about the glass's. Springs kept the hot anions from pairing. So fast a quench leaves more disorder than a real glass has, and the composition may really crystallise or unmix. VASP then calculated the cells in r²SCAN+rVV10 at one k-point, without spin. A cell counts as relaxed if no force is over 0.15 eV/Å. A learned potential proposes how the ions follow a strain or a field, and directions in which it slides are pinned. That can leave one cell's modulus a fifth too high. The moduli are Voigt's averages, an upper bound. Neighbours are counted within 1.32 times the cation's usual distance to its three nearest anions, and their means are over the cations. The mean bond length averages each kind of bond's median. The formation energy is from the elements' crystals and molecules, whose runs had their own cutoff and k-meshes, with no correction. The electrons' responses are plain r²SCAN's. The spectrum is of independent electrons on a finer mesh, with the empty bands raised by HSE06's shift. Tauc's line is fitted where α is 30,000 to 200,000 per cm, and no gap is given where it ends well below the cells' lowest transitions. The index is at 633 nm, from ε∞ in a finite field, with that spectrum's dispersion.", "check_against_measurements": {"summary": "Against measurements on dense films and bulk glasses of oxides and oxynitrides, this method's mean error, and its root-mean-square error in a change, were: density 1% low and 5% (45 cases); Young's modulus 18% low and 21% (29 cases); index 1% high and 3% (34 cases); dielectric constant κ 3% low and 37% (76 cases); Tauc gap 13% low and 23% (31 cases, and 1 with no value). Over amorphous materials of all sorts, they were 1% high and 2% for 50 bond lengths, and 1% high and 13% for 53 coordination numbers. No formation energy or thermal conductivity was compared.", "properties": {"density": {"bar": "met", "least_change_taken_as_resolved": "12%"}, "Young's modulus": {"bar": "missed, with an error in a change of 21% (23% among films), against a bar of 11% and 64% for predicting no change", "least_change_taken_as_resolved": "26%"}, "refractive index": {"bar": "missed, with an error in a change of 4.1% among films, against a bar of 3.5% and 19% for predicting no change", "least_change_taken_as_resolved": "7%"}, "dielectric constant κ": {"bar": "missed, with an error in a change of 37% (45% among films), against a bar of 15% and 90% for predicting no change", "least_change_taken_as_resolved": "57%"}, "Tauc gap": {"bar": "missed, with an error in a change of 23%, against a bar of 9% and 39% for predicting no change", "least_change_taken_as_resolved": "26%"}, "mean bond length": {"bar": "missed, with an error in a change of 2.7% among films, against a bar of 2% and 22% for predicting no change", "least_change_taken_as_resolved": "4%"}, "mean coordination number": {"bar": "missed, with an error in a change of 13% (15% among films), against a bar of 10% and 69% for predicting no change", "least_change_taken_as_resolved": "17%"}}}, "atoms_in_the_cell": {"Hf": 13, "Nb": 6, "O": 69, "Ta": 4, "Te": 9}, "density_g_per_cm3": 7.293, "youngs_modulus_gpa": 103.988, "mean_coordination": 5.906, "mean_bond_length_angstrom": 2.057, "formation_energy_ev_per_atom": -2.747, "static_dielectric_constant": 19.639, "refractive_index": 2.179, "tauc_gap_ev": 3.485, "bulk_modulus_gpa": 79.467, "shear_modulus_gpa": 40.56, "electronic_dielectric_constant": 4.532, "hse06_gap_between_levels_at_gamma_ev": 3.912, "failures": [], "structure_from_the_learned_potential": {"cubic_cell_side_angstrom": 11.021, "positions_angstrom": {"Hf": [[10.739, 10.512, 4.151], [3.996, 3.408, 10.612], [6.501, 2.896, 6.589], [2.334, 8.673, 6.735], [4.895, 3.702, 3.445], [1.353, 5.71, 5.69], [7.393, 2.804, 10.553], [7.197, 1.369, 3.598], [2.317, 5.07, 2.359], [9.118, 6.255, 10.53], [2.282, 9.281, 1.853], [10.079, 7.003, 7.265], [9.306, 4.027, 8.193]], "Nb": [[0.795, 2.227, 9.537], [1.724, 1.751, 1.937], [4.68, 5.672, 8.117], [0.227, 8.921, 10.124], [4.886, 0.578, 1.387], [8.394, 10.216, 10.099]], "O": [[6.019, 6.839, 8.895], [5.846, 7.619, 4.715], [5.943, 5.145, 6.63], [8.249, 7.079, 6.277], [8.055, 2.287, 1.655], [0.074, 2.819, 2.736], [1.792, 10.141, 10.979], [0.229, 4.316, 9.354], [2.975, 4.912, 6.937], [7.553, 6.486, 0.643], [0.642, 8.281, 0.795], [0.157, 1.865, 0.322], [4.122, 9.983, 1.011], [8.812, 4.186, 10.331], [6.716, 10.653, 4.616], [2.477, 3.082, 9.184], [1.72, 9.155, 8.751], [10.446, 2.292, 8.266], [10.426, 10.585, 9.836], [9.313, 10.392, 5.792], [0.268, 0.27, 2.249], [10.701, 7.184, 5.163], [8.226, 6.918, 3.415], [3.618, 9.179, 3.513], [2.629, 3.064, 2.99], [1.868, 4.225, 0.524], [3.817, 5.314, 9.699], [9.398, 9.103, 3.536], [6.644, 3.215, 4.398], [6.501, 11.016, 1.961], [7.898, 1.607, 5.702], [1.558, 0.733, 8.741], [10.914, 7.035, 9.407], [8.822, 5.984, 8.546], [0.321, 1.246, 5.08], [3.78, 5.399, 3.825], [7.526, 2.951, 8.469], [3.866, 9.83, 7.585], [5.934, 0.991, 7.138], [9.159, 8.45, 10.38], [0.895, 9.894, 5.967], [9.155, 0.795, 3.339], [0.913, 5.509, 3.678], [2.718, 0.331, 2.558], [1.196, 7.119, 7.188], [2.976, 1.802, 0.477], [10.246, 8.915, 7.905], [5.462, 1.769, 10.913], [6.653, 9.621, 9.715], [10.754, 5.766, 0.617], [5.601, 7.587, 2.27], [2.757, 7.339, 5.199], [10.696, 5.089, 6.809], [8.547, 1.138, 10.502], [4.78, 3.426, 8.102], [8.469, 10.82, 8.13], [8.266, 4.206, 6.37], [8.907, 10.37, 1.034], [0.884, 8.914, 3.392], [4.076, 8.757, 9.873], [1.429, 3.603, 5.413], [4.149, 4.253, 1.448], [6.451, 9.221, 7.039], [5.129, 1.787, 2.908], [5.995, 4.276, 10.69], [2.874, 7.133, 2.112], [4.5, 3.031, 5.529], [4.021, 7.319, 7.495], [6.298, 4.916, 2.496]], "Ta": [[9.553, 1.051, 1.392], [4.071, 7.444, 3.748], [5.386, 8.608, 8.49], [7.243, 10.89, 6.444]], "Te": [[10.82, 2.977, 4.612], [5.775, 5.869, 0.934], [3.214, 2.993, 6.956], [10.429, 10.704, 7.335], [7.055, 8.429, 3.326], [1.156, 5.643, 10.347], [3.071, 10.434, 9.497], [10.419, 7.494, 3.304], [7.395, 5.696, 5.395]]}}, "structure_relaxed_by_dft": {"cubic_cell_side_angstrom": 11.005, "positions_angstrom": {"Hf": [[10.73, 10.506, 4.167], [3.991, 3.406, 10.614], [6.488, 2.894, 6.578], [2.331, 8.666, 6.715], [4.873, 3.715, 3.452], [1.362, 5.701, 5.677], [7.377, 2.787, 10.542], [7.164, 1.364, 3.579], [2.279, 5.069, 2.319], [9.16, 6.209, 10.561], [2.273, 9.266, 1.849], [10.073, 7.006, 7.269], [9.299, 4.027, 8.195]], "Nb": [[0.807, 2.237, 9.538], [1.704, 1.747, 1.929], [4.687, 5.646, 8.069], [0.251, 8.916, 10.12], [4.831, 0.581, 1.394], [8.378, 10.165, 10.116]], "O": [[6.042, 6.798, 8.832], [5.82, 7.622, 4.687], [5.957, 5.133, 6.567], [8.238, 7.045, 6.289], [8.024, 2.28, 1.658], [0.065, 2.819, 2.721], [1.812, 10.109, 10.947], [0.256, 4.327, 9.325], [2.963, 4.889, 6.917], [7.568, 6.458, 0.653], [0.611, 8.294, 0.829], [0.155, 1.855, 0.338], [4.106, 9.957, 0.985], [8.825, 4.16, 10.342], [6.706, 10.622, 4.606], [2.512, 3.082, 9.135], [1.726, 9.163, 8.734], [10.409, 2.283, 8.313], [10.401, 10.564, 9.874], [9.29, 10.386, 5.806], [0.268, 0.262, 2.254], [10.685, 7.164, 5.152], [8.207, 6.949, 3.399], [3.6, 9.167, 3.51], [2.603, 3.07, 2.968], [1.918, 4.209, 0.451], [3.863, 5.301, 9.676], [9.389, 9.102, 3.576], [6.639, 3.227, 4.392], [6.452, 10.997, 1.958], [7.882, 1.606, 5.689], [1.546, 0.746, 8.759], [10.923, 7.024, 9.405], [8.842, 5.981, 8.577], [0.271, 1.284, 5.051], [3.713, 5.39, 3.829], [7.512, 2.952, 8.464], [3.858, 9.817, 7.563], [5.916, 0.995, 7.142], [9.155, 8.409, 10.384], [0.882, 9.894, 5.957], [9.121, 0.782, 3.329], [0.894, 5.471, 3.675], [2.734, 0.333, 2.541], [1.191, 7.113, 7.181], [2.952, 1.789, 0.458], [10.241, 8.924, 7.918], [5.445, 1.777, 10.908], [6.644, 9.565, 9.696], [10.863, 5.752, 0.62], [5.584, 7.601, 2.253], [2.725, 7.329, 5.179], [10.669, 5.088, 6.808], [8.524, 1.111, 10.508], [4.784, 3.432, 8.049], [8.448, 10.79, 8.134], [8.262, 4.189, 6.369], [8.874, 10.322, 1.066], [0.88, 8.908, 3.394], [4.068, 8.733, 9.833], [1.398, 3.596, 5.409], [4.134, 4.268, 1.463], [6.436, 9.2, 7.006], [5.119, 1.812, 2.9], [6.001, 4.268, 10.712], [2.86, 7.124, 2.092], [4.485, 3.027, 5.519], [4.016, 7.3, 7.457], [6.264, 4.954, 2.502]], "Ta": [[9.524, 1.034, 1.395], [4.053, 7.421, 3.74], [5.395, 8.566, 8.455], [7.233, 10.878, 6.441]], "Te": [[10.778, 3.015, 4.589], [5.78, 5.884, 0.924], [3.202, 2.973, 6.943], [10.393, 10.711, 7.339], [7.027, 8.435, 3.298], [1.218, 5.646, 10.27], [3.102, 10.408, 9.478], [10.39, 7.505, 3.304], [7.431, 5.66, 5.372]]}}, "run_times": ["melt and quench on the learned potential PET-MAD-S 1.6 (with VASP's single points, to correct its pressure), 6 runs (97 to 101 atoms): 8,098 to 9,956 s each on 4 vCPUs (AMD EPYC).", "r²SCAN+rVV10 relaxation in VASP, 6 runs (97 to 101 atoms): 423 to 1,743 s each on 16 vCPUs (AMD EPYC, Intel Xeon).", "r²SCAN response to a field in VASP, 4 runs (97 to 101 atoms): 1,407 to 5,692 s each on 16 vCPUs (AMD EPYC, Intel Xeon).", "r²SCAN+rVV10 force constants in VASP, 4 runs (97 to 101 atoms): 515 to 1,078 s each on 16 vCPUs (AMD EPYC, Intel Xeon).", "r²SCAN+rVV10 elastic constants in VASP, 6 runs (97 to 101 atoms): 918 to 1,544 s each on 16 vCPUs (AMD EPYC, Intel Xeon).", "HSE06 levels in VASP, 4 runs (97 to 101 atoms): 166 to 407 s each on 16 vCPUs (AMD EPYC, Intel Xeon).", "r²SCAN optical spectrum in VASP, 4 runs (97 to 101 atoms): 584 to 1,016 s each on 16 vCPUs (AMD EPYC, Intel Xeon)."]}